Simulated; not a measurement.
{"formula": "Sr2ErNpN4", "space_group": "P2/m", "property": "effective masses", "method": {"name": "r²SCAN without spin–orbit coupling or phonons, as the bare bands' conductivity masses, averaged over each edge's carriers at 300 K", "program": "Our DFT code and BoltzTraP2 26.3.1", "known_error": "We have no test on magnets or on f bands, whose masses depend strongly on the functional."}, "notes": ["A carrier's mass is the harmonic mean over directions.", "The distance to the next band is the least at one k-point, among the states within 0.1 eV of the edge.", "Real 4f levels, which are left out, can lie within the gap, and then take the place of a band edge.", "The moments are held in their order, which a real crystal may have lost at 300 K. Another order, even of nearly the same energy, can halve or double a heavy mass.", "Values are capped at 50 mₑ. A heavier mass is only rough, and the interpolation's noise can make it far too light.", "In reality an actinide's 5f bands are much changed by spin–orbit coupling and by correlation, which are left out, so the figures for any edge that is made of them are only a rough guide.", "The remaining notes are on the crystal's structure and ground state.", "Er is calculated as trivalent, with its 4f electrons held in the core, so their moment and levels are left out. Its PAW file is pslibrary's, regenerated with an added f projector that was set by agreement with VASP.", "A partly filled 5f shell has several states in r²SCAN, and a calculation can end in one that is up to 0.1 eV per atom above the lowest, with another gap and another ranking of the magnetic orders.", "The ground state's moments on neptunium are the spins alone, without the orbital moments that spin–orbit coupling brings. The real moments on neptunium, and their order, may be quite different, or they may vanish.", "r²SCAN puts the filled 5f levels of neptunium too high and the empty ones too low, so the real gap may be much wider than r²SCAN's. Spin–orbit coupling, which is left out, splits the 5f bands of neptunium, and may change the band gap markedly.", "r²SCAN can choose the wrong magnetic order, or give one to a crystal that really has none."], "caution": "Some of these results are doubtful; see the notes after them.", "structure": {"cell": {"a": 6, "b": 3.58, "c": 6.269, "beta": 107.83}, "sites": [["Sr", "1a", 0, 0, 0], ["Sr", "1e", 0.5, 0.5, 0], ["Er", "1f", 0, 0.5, 0.5], ["Np", "1g", 0.5, 0, 0.5], ["N", "2m", 0.2598, 0, 0.6971], ["N", "2n", 0.2665, 0.5, 0.2901]], "relaxed_in": "r²SCAN", "starting_structure": "a calculated one from the Alexandria database"}, "values": {"electron_mass_mₑ": 0.47, "electron_masses_by_direction_mₑ": {"along b": 0.3, "at 6° from [101]": 0.46, "at 9° from [10−1]": 1.2}, "electron_density_of_states_mass_mₑ": 0.56, "effective_density_of_conduction_states_at_300_K_per_cm3": 1.1e+19, "distance_to_the_next_conduction_band_of_its_spin_eV": 0.3, "hole_mass_mₑ": 2.0, "hole_masses_by_direction_mₑ": {"along b": 0.7, "along c": 9.8, "normal to the bc plane": "over 50"}, "hole_density_of_states_mass_mₑ": 3.7, "effective_density_of_valence_states_at_300_K_per_cm3": 1.8e+20, "distance_to_the_next_valence_band_of_its_spin_eV": 0.74}, "ground_state": {"method": "r²SCAN", "program": "our DFT code", "energy_above_hull_meV_per_atom": 17, "magnetic_order_without_4f_moments": "antiferromagnetic", "kind_of_order_is_decided_in_this_method": false}, "notes_on_the_results": {"notes": ["Holes: 0.70 mₑ along b, 9.80 along c and 190 normal to the bc plane, with a harmonic mean of 1.97. Their density-of-states mass, with all bands and valleys, is 3.69 mₑ. At the edge's own wavevector, the next band of its spin lies 0.83 eV lower. Among the states within 0.1 eV of the edge, that vertical distance falls to about 0.74 eV.", "Spin–orbit coupling, which is left out, may take much of so narrow a gap or invert it, which would make these masses false.", "The magnetic cell is twice as large as the crystal's primitive cell. That folds the bands, so the next band can be the same one, brought from another wavevector.", "The remaining notes are on the crystal's structure and ground state.", "The magnetic order is undecided, since the lowest states are too close to rank with confidence."]}, "run_times": {"this_property": ["Our DFT code, r²SCAN single point with band energies, 6 runs (16 atoms, 336 k-points, spin-polarised): from 57 s (bands at 64 k-points) to 3.1 min (bands at 320 k-points) on 16 vCPUs (Intel Xeon), summing to 13 min.", "BoltzTraP2, band interpolation and Boltzmann transport (16 atoms, 8 bands, 610 irreducible k-points): 30 s on 4 vCPUs (Intel Xeon).", "Together these used 3.4 vCPU-hours."]}}